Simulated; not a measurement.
{"material": "Mo(110) on MoN-ended MoN(11−20) (δ-MoN structure)", "family": "metal films on conducting carbides and nitrides", "design": {"metal": "Mo(110)", "substrate": "MoN(11-20):MoN"}, "interface": "Mo(110) on MoN-ended MoN(11−20) (δ-MoN structure)", "metal_structure": "bcc", "model": "A clean film on a clean face, at 0 K. It is strained to a common cell with at least six of its atoms to a layer, and never to a smaller one or a multiple of that, even where the two lattices match, so it usually meets the face at many different sites. The work of adhesion is the work to part them, or twice the metal's surface energy if that is less. The contact angle follows from it by the Young–Dupré equation.", "method": "r²SCAN+rVV10 with PAW at 450 eV, in the DFT code. The learned potential PET-MAD searched for the face's reconstruction and the film's placing, and DFT relaxed the lowest that it found, with the ceramic's lower half held and the film's outer layers rigid. There is no dipole correction. Each material's crystal and surface energy, and an insulator's band edges, were calculated once beforehand, and aren't among this design's timed runs.", "check_against_measurements": {"summary": "The work of adhesion was compared with published wetting, mostly read at second hand (Samsonov 1980, Xiao 1996, Nicholas 1998, Frage 2002, and others). Nearly all is of liquid drops, whose works were divided by 0.78, the median ratio of the liquids' measured tensions to the calculated surface energies. Only six pairs on these crystals were scored, too few for a verdict. Changes between Ag, Cu, Co and Ni on TiN were 0.89 J/m² off, against 1.68 for predicting none. The one change of substrate was 2.7 J/m² off, against a single doubtful angle for Co on ZrN, so the least change is supported only for a change of metal. On TiN and TiC, Ag, Cu, Co and Sn came out 0.5 to 1.2 J/m² too high. Pairs that reacted in the laboratory or were disputed were left out, though some are allowed here, such as Co on TiC. The angle was not scored, and the height is unchecked. Those six are all on the rock salt structure. Two that were found later, Cu on Mo₂C and Ag on Ti₂SnC, were missed by 0.1 and 0.2 J/m². The second was calculated to wet fully, so its value is just twice silver's surface energy. The other structures are unchecked, as are films of Sb, Bi and compounds.", "properties": {"work of adhesion": {"bar": "missed, with an error in a change of 1.30 J/m² where at most 0.45 was allowed, on 4 independent changes where 8 were needed", "least_change_taken_as_resolved": "1.5 J/m²"}}}, "warnings": ["This face's ending names its highest atoms, or an ionic crystal's highest cation, which needn't make up its whole outer plane."], "work_of_adhesion_J_per_m2": 4.55, "work_to_part_J_per_m2": 4.55, "work_to_part_before_sides_relax_J_per_m2": 5.66, "work_to_part_by_PET_MAD_J_per_m2": 3.84, "given_back_as_sides_relax_J_per_m2": {"film": 0.47, "ceramic": 0.63}, "contact_angle_degrees": 70, "metal_surface_energy_J_per_m2": 3.37, "ceramic_surface_energy_mean_of_both_faces_J_per_m2": 2.89, "first_layer_above_highest_ceramic_atom_angstrom": 1.78, "first_layer_to_nearest_ceramic_atom": {"Mo–Mo": {"least_angstrom": 2.5, "mean_angstrom": 2.74, "film_atoms": 8, "film_atoms_near_the_least": 5, "near_means_within_angstrom": 0.35}, "Mo–N": {"least_angstrom": 2.03, "mean_angstrom": 2.44, "film_atoms": 8, "film_atoms_near_the_least": 5, "near_means_within_angstrom": 0.35}}, "in_the_top_angstrom_of_a_cell_of_the_bare_face": "4 N and 4 Mo", "area_angstrom2": 55.8, "film_principal_strains": [0.0579, -0.0562], "angle_as_laid_between_film_shortest_in_plane_bond_and_face_shortest_repeat_degrees": 0.0, "k_mesh": [5, 3, 1], "crystals": ["MoN is indexed in P63mc, with a = 5.723 Å, c = 5.630 Å, as DFT relaxed it. It started from the Crystallography Open Database's entry 1532798, which PET-MAD relaxed first."], "structure_relaxed_by_PET_MAD": {"cell_angstrom": [[0.0, 5.63, 0.0], [-9.913, 0.0, 0.0], [0.0, 0.0, 27.999]], "elements": ["Mo", "Mo", "N", "N", "N", "N", "Mo", "Mo", "Mo", "N", "N", "N", "Mo", "Mo", "N", "Mo", "Mo", "Mo", "N", "N", "N", "N", "Mo", "Mo", "N", "N", "N", "Mo", "Mo", "Mo", "Mo", "N", "Mo", "Mo", "N", "N", "N", "N", "Mo", "Mo", "N", "N", "Mo", "N", "Mo", "Mo", "Mo", "N", "Mo", "Mo", "Mo", "Mo", "Mo", "Mo", "Mo", "Mo", "Mo", "Mo", "Mo", "Mo", "Mo", "Mo", "Mo", "Mo", "Mo", "Mo", "Mo", "Mo", "Mo", "Mo", "Mo", "Mo", "Mo", "Mo", "Mo", "Mo", "Mo", "Mo", "Mo", "Mo"], "positions_angstrom": [[-7.475, 2.851, 6.731], [-2.439, 0.038, 6.731], [-3.948, 1.352, 6.703], [-5.965, 4.166, 6.704], [-2.324, 4.293, 5.5], [-7.59, 1.477, 5.5], [-7.416, 0.028, 6.699], [-2.496, 2.845, 6.699], [-4.79, 2.734, 7.994], [-6.64, 1.51, 8.051], [-3.273, 4.325, 8.051], [-8.922, 4.244, 6.776], [-9.874, 0.001, 8.04], [-0.04, 2.817, 8.04], [-0.991, 1.43, 6.777], [-5.124, 5.549, 7.994], [-2.546, 2.806, 9.38], [-7.367, 5.621, 9.38], [-9.088, 1.361, 9.497], [-0.826, 4.176, 9.497], [-5.782, 4.176, 9.498], [-4.131, 1.361, 9.498], [-2.41, 5.621, 9.615], [-7.503, 2.806, 9.615], [-1.669, 1.522, 10.928], [-8.252, 4.351, 10.9], [-3.282, 4.133, 10.941], [-9.797, 2.822, 10.858], [-4.87, -0.026, 10.896], [-5.012, 2.793, 10.878], [-0.127, 5.633, 10.867], [-6.611, 1.316, 10.903], [-7.454, 2.817, 12.238], [-2.429, 0.006, 12.338], [-4.093, 1.436, 12.36], [-5.772, 4.22, 12.337], [-0.825, 4.166, 12.335], [-9.046, 1.318, 12.303], [-7.405, 5.585, 12.551], [-2.485, 2.833, 12.569], [-6.559, 1.578, 13.649], [-8.264, 4.039, 13.861], [-4.857, 2.896, 13.763], [-3.194, 4.368, 14.002], [0.142, -0.116, 13.681], [-9.975, 2.667, 13.604], [-5.081, 0.118, 13.686], [-1.645, 1.315, 13.858], [-11.949, 5.661, 15.621], [-12.091, 8.452, 15.363], [-14.349, 7.54, 16.058], [-16.838, 6.981, 15.649], [-19.386, 6.505, 16.007], [-14.334, 4.749, 15.924], [-16.932, 9.962, 15.68], [-19.347, 9.273, 15.863], [-10.724, 4.582, 17.996], [-10.712, 7.439, 18.041], [-13.119, 6.637, 18.062], [-15.654, 5.936, 18.076], [-18.106, 5.304, 18.04], [-13.141, 9.471, 18.068], [-15.674, 8.773, 18.048], [-18.105, 8.135, 18.046], [-11.925, 5.627, 20.276], [-11.925, 8.442, 20.276], [-14.404, 7.738, 20.276], [-16.882, 7.034, 20.276], [-19.36, 6.33, 20.276], [-14.404, 4.923, 20.276], [-16.882, 9.849, 20.276], [-19.36, 9.145, 20.276], [-10.686, 4.571, 22.499], [-10.686, 7.386, 22.499], [-13.165, 6.682, 22.499], [-15.643, 5.978, 22.499], [-18.121, 5.275, 22.499], [-13.165, 9.497, 22.499], [-15.643, 8.793, 22.499], [-18.121, 8.09, 22.499]]}, "structure_relaxed_by_DFT": {"cell_angstrom": [[0.0, 5.63, 0.0], [-9.913, 0.0, 0.0], [0.0, 0.0, 27.999]], "elements": ["Mo", "Mo", "N", "N", "N", "N", "Mo", "Mo", "Mo", "N", "N", "N", "Mo", "Mo", "N", "Mo", "Mo", "Mo", "N", "N", "N", "N", "Mo", "Mo", "N", "N", "N", "Mo", "Mo", "Mo", "Mo", "N", "Mo", "Mo", "N", "N", "N", "N", "Mo", "Mo", "N", "N", "Mo", "N", "Mo", "Mo", "Mo", "N", "Mo", "Mo", "Mo", "Mo", "Mo", "Mo", "Mo", "Mo", "Mo", "Mo", "Mo", "Mo", "Mo", "Mo", "Mo", "Mo", "Mo", "Mo", "Mo", "Mo", "Mo", "Mo", "Mo", "Mo", "Mo", "Mo", "Mo", "Mo", "Mo", "Mo", "Mo", "Mo"], "positions_angstrom": [[-7.475, 2.851, 6.731], [-2.439, 0.038, 6.731], [-3.948, 1.352, 6.703], [-5.965, 4.166, 6.704], [-2.324, 4.293, 5.5], [-7.59, 1.477, 5.5], [-7.416, 0.028, 6.699], [-2.496, 2.845, 6.699], [-4.79, 2.734, 7.994], [-6.64, 1.51, 8.051], [-3.273, 4.325, 8.051], [-8.922, 4.244, 6.776], [-9.874, 0.001, 8.04], [-0.04, 2.817, 8.04], [-0.991, 1.43, 6.777], [-5.124, 5.549, 7.994], [-2.546, 2.806, 9.38], [-7.367, 5.621, 9.38], [-9.088, 1.361, 9.497], [-0.826, 4.176, 9.497], [-5.782, 4.176, 9.498], [-4.131, 1.361, 9.498], [-2.41, 5.621, 9.615], [-7.503, 2.806, 9.615], [-1.663, 1.51, 10.925], [-8.262, 4.343, 10.895], [-3.287, 4.132, 10.954], [-9.819, 2.813, 10.835], [-4.87, 0.001, 10.887], [-5.004, 2.818, 10.876], [-0.111, 5.624, 10.841], [-6.602, 1.321, 10.926], [-7.472, 2.816, 12.222], [-2.465, 0.007, 12.288], [-4.087, 1.434, 12.324], [-5.786, 4.229, 12.299], [-0.826, 4.187, 12.328], [-9.054, 1.327, 12.286], [-7.4, 5.599, 12.516], [-2.489, 2.831, 12.574], [-6.576, 1.591, 13.65], [-8.248, 4.02, 13.836], [-4.852, 2.877, 13.692], [-3.218, 4.385, 13.967], [0.214, -0.119, 13.664], [-9.996, 2.68, 13.577], [-5.12, 0.109, 13.66], [-1.636, 1.276, 13.837], [-11.931, 5.64, 15.663], [-12.091, 8.389, 15.353], [-14.377, 7.534, 15.998], [-16.858, 6.975, 15.632], [-19.409, 6.478, 15.96], [-14.331, 4.739, 15.87], [-16.937, 9.952, 15.678], [-19.354, 9.207, 15.849], [-10.727, 4.535, 17.974], [-10.721, 7.412, 18.012], [-13.131, 6.609, 18.019], [-15.674, 5.922, 18.048], [-18.116, 5.266, 18.004], [-13.151, 9.437, 18.027], [-15.685, 8.759, 18.0], [-18.106, 8.1, 18.029], [-11.934, 5.604, 20.245], [-11.934, 8.419, 20.245], [-14.412, 7.716, 20.245], [-16.891, 7.012, 20.245], [-19.369, 6.308, 20.245], [-14.412, 4.901, 20.245], [-16.891, 9.827, 20.245], [-19.369, 9.123, 20.245], [-10.695, 4.549, 22.468], [-10.695, 7.364, 22.468], [-13.173, 6.66, 22.468], [-15.651, 5.956, 22.468], [-18.13, 5.252, 22.468], [-13.173, 9.475, 22.468], [-15.651, 8.771, 22.468], [-18.13, 8.067, 22.468]]}, "notes_on_the_results": {"warnings": ["The ceramic's top, from which the height is taken, is at its highest N, and 0.26 Å above the bare face's. Of the atoms in its outer 1 Å, 3 of 4 N have risen by 0.13 to 0.29 Å and 3 of 4 Mo have risen by 0.12 to 0.15 Å. The rest have kept their heights within 0.1 Å."]}, "run_times": ["search of a film's placings with PET-MAD (80 atoms): 54 s on 16 vCPUs (Intel Xeon).", "r²SCAN+rVV10 relaxation of a slab, 5 runs (32 to 80 atoms): 45 to 285 s each on 16 vCPUs (AMD EPYC, Intel Xeon)."]}